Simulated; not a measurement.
{"formula": "Mg3As2", "space_group": "Ia-3", "property": "point defect", "of": {"defect": "C on As's site", "site": ["As", "8a", 0, 0, 0]}, "method": {"name": "r²SCAN supercell at one k-point, searched from several starting structures in PBEsol, corrected for its size, and set against HSE06's band edges", "program": "VASP 6.6.1, with our DFT code for the band edges and the permittivity, and pydefect 0.10.1 for the correction", "known_error": "Twenty-four acceptors' levels were 0.26 eV from measured ones on average, and mostly too deep, and localised holes were up to 0.8 eV too deep; formation energies were 0.5 eV off for Schottky and Frenkel pairs, nearly all in halides, and a like calculation of neutral oxygen vacancies was 0.8 eV off."}, "notes": ["Aligned by the mean electrostatic potential, HSE06's valence-band top lies 0.24 eV below r²SCAN's, and its conduction-band bottom 0.03 eV below r²SCAN's, whose gap is 1.85 eV with the supercell's settings. Unless it is said below, a deep level stays put while those edges move, so its depth changes by that edge's shift.", "Only the nearest neighbours are listed, so longer bonds may be left out.", "The remaining notes are on the crystal's structure and ground state.", "The gap in r²SCAN is typically 20 to 30% too narrow, by our tests."], "caution": "Some of these results are doubtful; see the notes after them.", "values": {"host_band_gap_eV": 2.05, "stable_charges": [0, -1], "further_charges_may_be_stable": true, "transition_levels": [{"charges": "0/-1", "above_valence_band_eV": 0.25, "below_conduction_band_eV": 1.8}], "formation_energy_with_fermi_level_at_valence_band_top_eV": {"+1": 3.27, "0": 2.33, "-1": 2.57}, "formation_energy_with_fermi_level_in_mid_gap_eV": 1.55, "growth_for_these_energies": {"favours_the_defect": "most", "chemical_potentials_from_elements_at_0_K_eV": {"C": 0.0, "As": -1.99}, "in_equilibrium_with": ["elemental C", "elemental Mg"]}, "unpaired_electrons": {"0": 1, "-1": 0}}, "structure": {"cell": {"a": 12.362}, "sites": [["Mg", "48e", 0.105, 0.1357, 0.6295], ["As", "8a", 0, 0, 0], ["As", "24d", 0.2722, 0, 0.25]], "relaxed_in": "r²SCAN", "starting_structure": "a calculated one from the Materials Project"}, "ground_state": {"method": "r²SCAN", "program": "our DFT code", "energy_above_hull_meV_per_atom": 0, "magnetic_order": "none"}, "notes_on_the_results": {"notes": ["Charges from +1 to −1 were calculated, in a supercell of 80 atoms whose images lie 12.4 Å apart. There, at one mean-value k-point, away from Γ, VASP relaxed eleven defect structures with PBEsol, and then, with r²SCAN, the best at each charge that the defect held. A relaxation stops, often at its first step in the second functional, once it is predicted to gain under 4 meV more in the first or 8 meV in the second, and that gain is counted. One that runs out of steps may have up to 50 meV left. The size correction (after Kumagai and Oba) uses a static permittivity of 11.7. Of two sites it is on the one that is lowest at a charge of −1, by 0.10 eV in PBEsol. Its other charges were started only there, and on another site its levels may differ.", "At the level (0/−1) the hole is localised on a pair of As that were 4.07 Å apart, though it is at the point of spreading. Its energy is taken from the orbital that it empties, in the distorted cell with that orbital filled, since r²SCAN would spread it out, and moves with the valence-band top from r²SCAN to HSE06. In our tests holes that spread this far over their neighbours came out 0.2 to 0.3 eV too deep in a cell of the usual size. So this acceptor may really be shallow. It isn't known whether the defect can turn positive, since no starting structure put a second hole into the first one's distortion.", "At a charge of −1, it has 6 Mg at 2.28 Å, where As had 6 Mg at 2.66 Å. At a charge of 0 the defect has the localised hole. It is shared by two As, which close from 4.07 to 3.94 Å and hold 38% and 16% of its orbital.", "The following capture's numbers are only for information, and aren't settled, since the carrier is loosely trapped, and in GaN such a one's emission came out 0.8 eV too low. At a charge of 0 the defect can capture an electron from the conduction-band bottom, which frees 1.80 eV. The atoms then move, by 2.2 amu^½ Å in mass-weighted distance, and give 0.52 eV to phonons, so the emission peaks at 1.29 eV. Of that relaxation, 0.08 eV is the correction for the cell's size, mostly for the ions' polarisation beyond it. The motion and its forces are only those within the cell. By the forces that set off that motion, the phonons' mean energy is 34 meV, and so the Huang–Rhys factor is 15. That makes the band 0.31 eV wide at half its height in the cold, and 0.41 eV at 300 K. The two states' parabolas cross 0.81 eV up, which is the classical barrier to capture without light. Any error in HSE06's gap passes into these energies."]}, "run_times": {"this_property": ["Our DFT code, r²SCAN single point (40 atoms, 3×3×3 k-mesh): 24 s on 4 vCPUs (Intel Xeon).", "Our DFT code, HSE06 single point (40 atoms, 2×2×2 k-mesh): 64 s on 32 vCPUs (Intel Xeon).", "Our DFT code, r²SCAN single point with band energies (40 atoms, 3×3×3 k-mesh, bands at 4 k-points): 10 s on 16 vCPUs (Intel Xeon).", "Our DFT code, r²SCAN DFPT Γ-point phonons, permittivity and Born charges with their ground state (40 atoms, 3×3×3 k-mesh, further k-points of its own for the field's response): 2.6 min on 16 vCPUs (AMD EPYC).", "pydefect, finite-size charge corrections, 16 runs: 2 to 3 s each on 4 vCPUs, summing to 40 s.", "Its runs, timed or not, include those on the perfect crystal, and any on an element, but not those behind its hull of competing phases."]}}